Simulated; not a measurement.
{"step": "CH3OH* → CH3* + OH*", "covered_by": "dmpd*, 2 in the cell, or 1.2 a nm²", "abbreviations": {"dmpd": "2,4-dimethylpentadienyl, C7H11"}, "face": "Ru(10-15)", "about": "Part of a network of reactions for the thermal atomic layer deposition of Ru on itself. The slab was cut from the crystal at rev-vdW-DF2's lattice (a = 2.711, c = 4.276 Å), and is 7.2 Å thick, with its lowest 50% of atoms held. It has narrow (0001) terraces, between steps of both close-packed sorts. In rev-vdW-DF2's tests of this slab with Cl, CO and an adatom, a finer k-mesh than the energies' moved an energy of adsorption by up to 0.01 eV (0.6%), a wider cell (where the site was the same) by 0.01 eV (0.6%), and more held layers by 0.13 eV (7.0%), where the percentages are of those energies' mean size.", "method": "Plane-wave PAW DFT in our DFT code. rev-vdW-DF2 made the structures and vibrations, from starts that learned potentials proposed, and r²SCAN+rVV10, optB88-vdW and RPBE are single points on those structures. optB88-vdW is close kin to rev-vdW-DF2, so their agreement shows little. RPBE has no dispersion, so it binds large fragments too weakly, to the slab and to each other. A star marks what is adsorbed. Energies are electronic, with no zero-point energy unless they say so. PET-MAD ran with D3 dispersion. The slab is Ru100, with its lowest 50 atoms held, in a cell of 1.69 nm² by 25 Å, with a dipole correction. Its k-mesh is 2×2 shifted for structures and 2×2 shifted for energies, which are extrapolated from a Gaussian smearing of 0.2 eV. Each energy had a search for lower electronic states. rev-vdW-DF2's also tested for a magnet, and the other methods have spin only where it found one. In a bond or a structure the slab's atoms are marked (s) and the layer's (l), and z is from the slab's highest atom under the layer alone. Atoms count as bonded within 1.22 times the sum of their covalent radii plus 0.1 Å, and hollows of different stacking aren't told apart. Wavenumbers are with the slab held still, so by the reduced mass the stretch of a bond to one of its atoms is too low, by up to about half where that atom is much the lighter. The layer is held still too, so the stretch of a heavy atom's bond to one of its light atoms can be several times too low. The layer's copies are spectators, and whatever the equation names is added to them. Every structure has that same count, which stay whole on the slab but are arranged anew, and its energy is taken against the layer alone, as its own search arranged it, which needn't be the lowest way. What is added can squeeze the spectators into the rest of a small cell, which can cost more than on a wide face at this coverage. Only a metal atom that is added, bare or in a complex, may bond to spectators, and not if one of its ligands is their like. Any other bond to one counts as another species, and so as another step. Whether such a layer would form, or last at a process's temperature, isn't tested here. Each reactant and product is at its lowest found, in a cell of its own with the whole layer.", "the_layer_alone_in_rev-vdW-DF2": {"copies_by_their_bonds": {"C to 1 Ru (×3); C to 2 Ru (×2)": 1, "C to 1 Ru (×2); C to 2 Ru (×3)": 1}}, "search": "The learned potential PET-MAD began 18 scans and 40 guesses with the bonds half made, tried tops in 112 further arrangements of the spectators, and refined the lowest. DFT tried 2 of its lowest paths, and a lower one may exist. Moves between sites, of the spectators too, are taken to be faster than the step.", "known_errors": ["Against 15 barriers of small molecules on Ru, Rh, Ir and NiAl, derived from measurements (three are those of functionals that match molecular beams, one of them RPBE), the mean absolute error was 0.41 eV (46% of the mean size) in rev-vdW-DF2, 0.50 (55%) in r²SCAN+rVV10, 0.35 (39%) in optB88-vdW and 0.16 (18%) in RPBE. On average rev-vdW-DF2 put the 7 from the gas 0.56 eV (77%) too low, the 5 splittings on the surface 0.29 eV (31%) too low and the 3 recombinations 0.28 eV (22%) too high. In rev-vdW-DF2, 29 differences between them of over 0.2 eV (0.87 on average) were 58% off, and 86% had the right sign. So rev-vdW-DF2 missed our pass mark (0.2 eV and 25%, with differences under 50% off and 85% right in sign). RPBE met it. Trends between faces are barely tested. No measured case had a halogen, a precursor or a large ligand, or was on Mo or a silicide.", "That check is of clean faces. Among spectators only two values were checked, water's binding among O on Ru and CO's barrier to burning among O on Rh (with 0.44 of a layer, against the measured 0.5), and the mean absolute error was 0.18 eV (20% of the mean size) in rev-vdW-DF2, 0.33 (37%) in r²SCAN+rVV10, 0.18 (21%) in optB88-vdW and 0.27 (30%) in RPBE. These are too few for a pass.", "A lower arrangement may exist. A fragment that is no step's reactant has seldom had such a start.", "Of 161 random states and tops on covered faces, a search twice as long from another seed found one lower by over 0.1 eV for 29 (18%), by 1.12 eV at most, and only a higher one for 25. It found one for 1 of the 2 that had none.", "In 14 random cases with no spin in the narrower cells, VASP's r²SCAN+rVV10 gave the saddles' heights over their two ends within 0.008 eV of this program's on average (1.0% of their mean size), and 0.04 eV at worst."], "outcome": "The top is a saddle that was converged on DFT's forces, with a negative curvature along its mode. DFT relaxations from its two sides gave the structures before and after it. Those could stop at 0.05 eV/Å, so either may be a shelf and no true minimum.", "top_above_the_reactants_eV": {"covered": {"rev-vdW-DF2": 1.4, "r²SCAN+rVV10": 1.52, "optB88-vdW": 1.37, "RPBE": 1.54, "range": "0.17 eV, 12% of their mean size (0.15 eV without RPBE)"}, "clean": {"rev-vdW-DF2": 1.18, "r²SCAN+rVV10": 1.24, "optB88-vdW": 1.22, "RPBE": 1.31}}, "top_above_the_free_molecule_eV": {"covered": {"rev-vdW-DF2": 0.45, "r²SCAN+rVV10": 0.4, "optB88-vdW": 0.38, "RPBE": 1.22, "range": "0.84 eV, 137% of their mean size (0.07 eV without RPBE)", "signs": "agree"}, "clean": {"rev-vdW-DF2": 0.16, "r²SCAN+rVV10": 0.04, "optB88-vdW": 0.18, "RPBE": 0.9}}, "top_above_the_products_eV": {"covered": {"rev-vdW-DF2": 2.58, "r²SCAN+rVV10": 2.77, "optB88-vdW": 2.62, "RPBE": 2.76, "range": "0.19 eV, 7% of their mean size (0.19 eV without RPBE)"}, "clean": {"rev-vdW-DF2": 2.53, "r²SCAN+rVV10": 2.73, "optB88-vdW": 2.53, "RPBE": 2.58}}, "reaction_energy_eV": {"covered": {"rev-vdW-DF2": -1.18, "r²SCAN+rVV10": -1.25, "optB88-vdW": -1.25, "RPBE": -1.22, "range": "0.07 eV, 6% of their mean size (0.07 eV without RPBE)", "signs": "agree"}, "clean": {"rev-vdW-DF2": -1.35, "r²SCAN+rVV10": -1.49, "optB88-vdW": -1.31, "RPBE": -1.27}}, "rise_of_the_top_from_the_clean_face_eV": {"rev-vdW-DF2": 0.29, "r²SCAN+rVV10": 0.36, "optB88-vdW": 0.2, "RPBE": 0.32, "range": "0.16 eV, 55% of their mean size (0.16 eV without RPBE)", "signs": "agree"}, "rates": {"about": "By transition-state theory, at kT/h over the highest in free energy of the top and the two sides, with no tunnelling, diffusion or count of equivalent paths. Where two fragments meet, a constant is per site, and is to be multiplied by both coverages. The adsorbate's atoms vibrate harmonically on a rigid slab, with imaginary modes and those under 50 cm⁻¹ raised to that, which understates the entropy of what is loosely bound. They leave out the layer's own vibrations and the entropy of its arrangements.", "°C": [200, 300, 400], "forward": {"rev-vdW-DF2_zero_point_change_to_the_top_eV": -0.15, "rev-vdW-DF2_prefactor_over_the_top_at_300_°C_per_s": "1.2e+13", "log10_rate_constant_per_s": {"rev-vdW-DF2": [-0.4, 2.1, 3.8], "r²SCAN+rVV10": [-1.6, 1.1, 3.0], "optB88-vdW": [0.0, 2.4, 4.1], "RPBE": [-1.9, 0.8, 2.8], "range": [1.9, 1.6, 1.3], "range_without_RPBE": [1.6, 1.3, 1.1]}}, "backward": {"rev-vdW-DF2_zero_point_change_to_the_top_eV": -0.01, "rev-vdW-DF2_prefactor_over_the_top_at_300_°C_per_s": "2.8e+13", "log10_rate_constant_per_s": {"rev-vdW-DF2": [-14.0, -9.2, -5.8], "r²SCAN+rVV10": [-16.0, -10.8, -7.2], "optB88-vdW": [-14.4, -9.5, -6.0], "RPBE": [-16.0, -10.8, -7.1], "range": [2.0, 1.6, 1.4], "range_without_RPBE": [2.0, 1.6, 1.4]}}, "from_the_gas": {"about": "Of an ideal gas that is trapped at every collision, and then either leaves or takes this step, on 15 sites a nm². It assumes a free way to where the path begins, which may be a ready hole in the layer, so the real chance may be orders of magnitude lower.", "collisions_per_site_and_s_at_10_Pa": [14000.0, 13000.0, 12000.0], "log10_chance_per_collision_if_the_way_in_is_free": {"rev-vdW-DF2": [-7.1, -6.2, -5.6], "r²SCAN+rVV10": [-6.6, -5.8, -5.2], "optB88-vdW": [-6.3, -5.6, -5.0], "RPBE": [-15.3, -13.0, -11.3], "range": [9.0, 7.4, 6.3], "range_without_RPBE": [0.8, 0.6, 0.6]}}}, "in_rev-vdW-DF2": {"apart": {"CH3OH*": "O to 1 Ru", "CH3*": "C to 2 Ru", "OH*": "O to 2 Ru"}, "along_the_path": {"before": {"eV_against_the_top_on_the_structures_mesh": -1.26, "parting_C1–O5_Å": 1.46, "bonded": "O to 1 Ru"}, "top": {"eV_against_the_top_on_the_structures_mesh": 0.0, "parting_C1–O5_Å": 2.08, "bonded": "O to 1 Ru"}, "after": {"eV_against_the_top_on_the_structures_mesh": -2.39, "parting_C1–O5_Å": 4.74, "bonded": "C to 3 Ru; O to 2 Ru"}}, "at_the_top": {"bonds_to_the_slab_Å": {"O5–Ru(s)": [2.04]}, "own_bonds_Å": {"C1–H2": 1.09, "C1–H3": 1.09, "C1–H4": 1.09, "O5–H6": 0.98}, "bader_charge_e": -0.29, "bader_charges_e": {"C1": -0.05, "H2": 0.08, "H3": 0.07, "H4": 0.05, "O5": -0.96, "H6": 0.53}, "work_function_eV": {"the_layer_alone": 4.01, "with_it": 3.92}, "wavenumbers_cm-1": "518i 55 92 124 172 194 375 486 630 719 770 856 1307 1335 2931 3113 3159 3581", "to_the_nearest_spectators_Å": ["H2–C(l) 3.22", "C1–H(l) 3.65"], "structure_Å": "C1 0.00 0.00 1.52; H2 -0.05 0.98 1.06; H3 0.21 -0.88 0.91; H4 -0.42 -0.14 2.52; O5 2.06 0.26 1.67; H6 2.29 -0.64 1.98; Ru(s) 2.97 0.53 -0.14; C(l) 0.48 4.09 1.71; H(l) -2.92 2.02 2.37"}}, "notes": ["Some of the clean face's values are from a cell of another width."], "run_times": ["a search for a fragment's layers with the learned potential PET-MAD (190 atoms): 2,740 s on 16 vCPUs (AMD EPYC).", "anneals by molecular dynamics, and relaxations with a learned potential, and not DFT (136 atoms): 121 s on one shared H100.", "relaxations with a learned potential, and not DFT (136 atoms): 2 s on one shared H100.", "rev-vdW-DF2 relaxation of a slab in our DFT code, 4 runs (136 atoms): 371 to 714 s each on 16 vCPUs (AMD EPYC).", "rev-vdW-DF2 single point on a slab in our DFT code, with a search for lower electronic states, 3 runs (136 to 142 atoms): 202 to 995 s each on 16 vCPUs (AMD EPYC, Intel Xeon).", "a search for a fragment's poses with the learned potential PET-MAD (106 atoms): 294 s on 16 vCPUs (Intel Xeon).", "a search for a step's saddles with the learned potential PET-MAD, 2 runs (106 to 142 atoms): 3,642 to 3,704 s each on 16 vCPUs (AMD EPYC, Intel Xeon).", "a search for a fragment's poses among spectators with the learned potential PET-MAD (142 atoms): 829 s on 16 vCPUs (Intel Xeon).", "rev-vdW-DF2 search for a saddle and its ends in our DFT code, with the learned potential PET-MAD choosing the steps (142 atoms): 3,085 s on 16 vCPUs (Intel Xeon).", "r²SCAN+rVV10 single point on a slab in our DFT code, with a search for lower electronic states, 2 runs (136 to 142 atoms): 408 to 428 s each on 16 vCPUs (AMD EPYC, Intel Xeon).", "optB88-vdW single point on a slab in our DFT code, with a search for lower electronic states, 2 runs (136 to 142 atoms): 75 to 98 s each on 16 vCPUs (AMD EPYC).", "RPBE single point on a slab in our DFT code, with a search for lower electronic states, 2 runs (136 to 142 atoms): 82 to 162 s each on 16 vCPUs (AMD EPYC, Intel Xeon).", "rev-vdW-DF2 force constants of an adsorbate by finite differences in our DFT code (142 atoms): 2,744 s on 16 vCPUs (Intel Xeon)."]}